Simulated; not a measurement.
{"formula": "Rb3SrCe2S6", "space_group": "C2/m", "property": "Bader charges", "method": {"name": "r²SCAN+rVV10, with Bader's analysis of the density", "program": "our DFT code", "known_error": "In our tests on over 100 crystals, our DFT code's and VASP's mean charges of an element differed by 0.01 e in the median, and by about 0.3 e at most, in perchlorates, where our DFT code's match a calculation with all the electrons."}, "notes": ["A Bader charge is not an oxidation state: in a salt it's usually smaller, and in an alloy it also counts how the atoms share the space.", "Our own script averages the atoms' charges, and gives any maximum of the density on a bond between two like atoms of a non-metal or metalloid to those atoms.", "Electrons between the atoms, as in an electride, count as an atom's unless the density has a maximum there.", "The remaining notes are on the crystal's structure and ground state.", "r²SCAN leaves the 4f electron of trivalent Ce at the Fermi level, which can make an insulator a metal. A partly filled 4f shell has several states in r²SCAN, and a calculation can end in one that is up to 0.1 eV per atom above the lowest.", "r²SCAN+rVV10 can give a metal moments that are too large, or that the real one lacks, and can choose the wrong order."], "caution": "The crystal's structure or ground state is in some doubt; see the notes after the results.", "structure": {"cell": {"a": 7.324, "b": 12.677, "c": 7.965, "beta": 107.86}, "sites": [["Rb", "2a", 0, 0, 0], ["Rb", "4g", 0, 0.3388, 0], ["Sr", "2d", 0, 0.5, 0.5], ["Ce", "4h", 0, 0.1673, 0.5], ["S", "4i", 0.2135, 0, 0.6969], ["S", "8j", 0.2426, 0.3235, 0.6989]], "relaxed_in": "r²SCAN+rVV10", "starting_structure": "a calculated one from the Alexandria database"}, "values": {"mean_charges_e": {"Rb": 0.8, "Sr": 1.52, "Ce": 1.96, "S": -1.31}, "mean_basin_volumes_Å3": {"Rb": 28.3, "Sr": 19.0, "Ce": 19.6, "S": 34.8}}, "ground_state": {"method": "r²SCAN+rVV10", "program": "our DFT code", "energy_above_hull_meV_per_atom": 0, "magnetic_order": "antiferromagnetic", "kind_of_order_is_decided_in_this_method": false}, "notes_on_the_results": {"notes": ["The remaining notes are on the crystal's structure and ground state.", "The magnetic order is undecided, since the states that were compared may fill their orbitals differently.", "The ground state's Fermi level lies less than 0.1 eV above a gap of about 1.3 eV, with 2 electrons between them for every 24 atoms, and less than 0.1 eV below a gap of about 0.6 eV, with 2 holes between them for every 24 atoms."]}, "run_times": {"this_property": ["Our DFT code, r²SCAN+rVV10 single point with Bader charges (24 atoms, 144 k-points, spin-polarised): 5.8 min on 16 vCPUs (AMD EPYC)."]}}